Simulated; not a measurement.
{"formula": "Hf2NiSi", "space_group": "P2_1/m", "property": "plasma frequency and Fermi velocity", "method": {"name": "r²SCAN", "program": "The DFT code and BoltzTraP2 26.3.1", "known_error": "In our tests on 28 metals, its plasma frequencies missed the measured ones by 13% in the median and were mostly too high, most of all in the magnets Fe and FeSn, at 1.7 and 2.6 times the measured."}, "notes": ["BoltzTraP2 interpolated the bands from 429 irreducible k-points. The sums over the Fermi surface are at 300 K, without spin–orbit coupling. The plasma frequency is Drude's, unscreened. All electrons are taken to have one mean free path λ, which isn't calculated. Correlations that make electrons heavier are left out."], "values": {"plasma_frequency_eV": 3.51, "rms_fermi_velocity_1e5_m_per_s": 3.59, "resistivity_times_mean_free_path_1e-16_ohm_m2": 15.1, "lowest_plasma_frequency_eV": 2.77, "highest_plasma_frequency_eV": 4.22, "resistivity_times_mean_free_path_along_best_axis_1e-16_ohm_m2": 10.9, "resistivity_times_mean_free_path_along_worst_axis_1e-16_ohm_m2": 22.9}, "structure": {"cell": {"a": 5.275, "b": 3.63, "c": 7.472, "beta": 109.8}, "sites": [["Hf", "2e", 0.2051, 0.25, 0.4191], ["Hf", "2e", 0.726, 0.25, 0.9344], ["Ni", "2e", 0.1421, 0.25, 0.793], ["Si", "2e", 0.6388, 0.25, 0.2889]], "relaxed_in": "r²SCAN", "starting_structure": "a calculated one from the Alexandria database"}, "ground_state": {"method": "r²SCAN", "program": "dft", "energy_above_hull_meV_per_atom": 52, "magnetic_order": "none"}, "notes_on_the_results": {"notes": ["The plasma frequency is 4.22 eV along b, 3.40 at 15° from the normal to the bc plane and 2.77 at 15° from c, with a root mean square of 3.51. On their own k-mesh, these sums have 0.62 states per eV and atom at the Fermi level.", "The resistivity times λ is 10.9 × 10⁻¹⁶ Ω m² along b, 15.8 at 9° from the normal to the bc plane and 22.9 at 9° from c, with a harmonic mean of 15.1."]}, "run_times": {"this_property": ["r²SCAN single point with band energies, 3 runs (8 atoms, 324 k-points): from 12 s (bands at 162 k-points) to 17 s (bands at 320 k-points) on 16 vCPUs (AMD EPYC), summing to 45 s.", "BoltzTraP2, band interpolation and Boltzmann transport, 2 runs (8 atoms, 8 bands): 4 s (162 irreducible k-points) and 4 s (429 irreducible k-points) on 4 vCPUs (AMD EPYC).", "Together these used 13 vCPU-minutes."]}}